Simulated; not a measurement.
{"formula": "K3Sr2NpS6", "space_group": "C2/m", "property": "Bader charges", "method": {"name": "r²SCAN+rVV10, with Bader's analysis of the density", "program": "our DFT code", "known_error": "In our tests on over 100 crystals, our DFT code's and VASP's mean charges of an element differed by 0.01 e in the median, and by about 0.3 e at most, in perchlorates, where our DFT code's match a calculation with all the electrons."}, "notes": ["A Bader charge is not an oxidation state: in a salt it's usually smaller, and in an alloy it also counts how the atoms share the space.", "Our own script averages the atoms' charges, and gives any maximum of the density on a bond between two like atoms of a non-metal or metalloid to those atoms.", "The values leave out spin–orbit coupling.", "The remaining notes are on the crystal's structure and ground state.", "A partly filled 5f shell has several states in r²SCAN, and a calculation can end in one that is up to 0.1 eV per atom above the lowest, with another gap and another ranking of the magnetic orders.", "The ground state's moments on neptunium are the spins alone, without the orbital moments that spin–orbit coupling brings. The real moments on neptunium, and their order, may be quite different, or they may vanish.", "r²SCAN puts the filled 5f levels of neptunium too high and the empty ones too low, so the real gap may be much wider than r²SCAN's.", "r²SCAN+rVV10 can choose the wrong magnetic order, or give one to a crystal that really has none."], "values": {"mean_charges_e": {"K": 0.81, "Sr": 1.52, "Np": 2.08, "S": -1.26}, "mean_basin_volumes_Å3": {"K": 21.5, "Sr": 18.9, "Np": 18.4, "S": 35.2}}, "structure": {"cell": {"a": 7.274, "b": 12.593, "c": 7.646, "beta": 108.59}, "sites": [["K", "2a", 0, 0, 0], ["K", "4g", 0, 0.3275, 0], ["Sr", "4h", 0, 0.1666, 0.5], ["Np", "2d", 0, 0.5, 0.5], ["S", "4i", 0.2733, 0, 0.7091], ["S", "8j", 0.2202, 0.3501, 0.7101]], "relaxed_in": "r²SCAN+rVV10", "starting_structure": "a calculated one from the Alexandria database"}, "ground_state": {"method": "r²SCAN+rVV10", "program": "our DFT code", "energy_above_hull_meV_per_atom": 18, "magnetic_order": "antiferromagnetic"}, "run_times": {"this_property": ["Our DFT code, r²SCAN+rVV10 single point with Bader charges (24 atoms, 96 k-points, spin-polarised): 2.4 min on 16 vCPUs (Intel Xeon)."]}}